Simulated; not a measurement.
{"formula": "Tl2HgSnBr4", "space_group": "C2/m", "property": "electric field gradients and quadrupole couplings", "method": {"name": "r²SCAN+rVV10", "program": "dft", "known_error": "These runs use's own PAW data, which differ from the ground state's."}, "notes": ["The gradients are for atoms at rest. Vzz is the tensor's principal value of largest size. A coupling is the size of eQVzz/h, for the isotope's tabulated quadrupole moment Q (Stone, IAEA, INDC(NDS)-0833, 2021). A site's number counts its element's sites in the structure's order.", "Spin–orbit coupling is left out, which can move the gradients at and beside Tl, Hg and Sn. In our tests it moved some heavy elements' by next to nothing, and Bi's in Bi₂Se₃ by over half.", "We haven't compared a gradient at Tl and Hg with measurement, so the known error doesn't cover it.", "The remaining notes are on the crystal's structure and ground state.", "Without spin–orbit coupling, the gap in r²SCAN+rVV10 of a halide of Tl or Pb is typically about 10% too narrow.", "With spin–orbit coupling a gap in r²SCAN+rVV10 is usually too narrow, so it needn't be nearer the real one than the gap without."], "caution": "Some of these results are doubtful; see the notes after them.", "structure": {"cell": {"a": 13.155, "b": 4.492, "c": 9.346, "beta": 111.35}, "sites": [["Tl", "4i", 0.3128, 0, 0.8002], ["Hg", "2a", 0, 0, 0], ["Sn", "2d", 0, 0.5, 0.5], ["Br", "4i", 0.1266, 0, 0.4334], ["Br", "4i", 0.3525, 0, 0.176]], "relaxed_in": "r²SCAN+rVV10", "starting_structure": "a calculated one from the Alexandria database"}, "values": {"sites": {"Tl": {"Vzz_1e21_V_per_m2": 3.41, "asymmetry": 0.19}, "Hg": {"Vzz_1e21_V_per_m2": -3.28, "asymmetry": 0.63, "Vzz_axis": "at 84° to its shortest bond (to Tl)", "isotope": "201Hg", "quadrupole_coupling_size_MHz": 30.7, "highest_NQR_line_MHz": 16.3}, "Sn": {"Vzz_1e21_V_per_m2": -3.22, "asymmetry": 0.96}, "Br1": {"Vzz_1e21_V_per_m2": -11.1, "asymmetry": 0.49, "isotope": "79Br", "quadrupole_coupling_size_MHz": 82.9, "highest_NQR_line_MHz": 43.0}, "Br2": {"Vzz_1e21_V_per_m2": 7.96, "asymmetry": 0.42, "isotope": "79Br", "quadrupole_coupling_size_MHz": 59.4, "highest_NQR_line_MHz": 30.6}}}, "ground_state": {"method": "r²SCAN+rVV10", "program": "dft", "energy_above_hull_meV_per_atom": 43, "magnetic_order": "none"}, "notes_on_the_results": {"notes": ["Where the asymmetry is near 1, Vzz's sign and axis say little."]}, "run_times": {"this_property": ["r²SCAN+rVV10 single point with electric field gradients (8 atoms, 144 k-points): 30 s on 4 vCPUs (Intel Xeon)."]}}